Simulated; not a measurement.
{"formula": "BaSe3", "space_group": "P-42_1m", "property": "point defect", "of": {"defect": "As on Se's site", "site": ["Se", "2c", 0, 0.5, 0.1713]}, "method": {"name": "HSE06 supercell at one k-point, with the atoms held where r²SCAN+rVV10 left them after a search in PBEsol, and corrected for its size", "program": "VASP 6.6.1, with our DFT code for the band gap and the permittivities, and pydefect 0.10.1 for the correction", "known_error": "Only two deep acceptors' levels were checked, which were 0.06 and 0.13 eV deeper than measured; it binds localised holes less deeply than our study in r²SCAN, by up to 2 eV in the widest gaps."}, "notes": ["Charges from +1 to −1 were calculated, in a supercell of 48 atoms whose images lie 10.3 Å apart. There, at one mean-value k-point, away from Γ, VASP relaxed 13 defect structures with PBEsol, and then, with r²SCAN+rVV10, the best at each charge that the defect held. A relaxation stops, often at its first step in the second functional, once it is predicted to gain under 4 meV more in the first or 8 meV in the second, and that gain is counted. One that runs out of steps may have up to 50 meV left. The size correction (after Kumagai and Oba) uses a static permittivity of 12.3 to 13.9 by axis. Of two sites it is on the one that is lowest at a charge of −1, by 1.08 eV in PBEsol. Its other charges were started only there, and on another site its levels may differ.", "Only the nearest neighbours are listed, so longer bonds may be left out.", "The remaining notes are on the crystal's structure and ground state.", "The gap in r²SCAN+rVV10 is typically 20 to 30% too narrow, by our tests."], "caution": "The crystal's structure or ground state is in some doubt; see the notes after the results.", "structure": {"cell": {"a": 7.297, "c": 4.233}, "sites": [["Ba", "2a", 0, 0, 0], ["Se", "2c", 0, 0.5, 0.1713], ["Se", "4e", 0.1917, 0.6917, 0.4848]], "relaxed_in": "r²SCAN+rVV10", "starting_structure": "a measured one from the Crystallography Open Database"}, "values": {"host_band_gap_eV": 1.91, "stable_charges": [1, 0, -1], "transition_levels": [{"charges": "+1/0", "above_valence_band_eV": 0.48, "below_conduction_band_eV": 1.44}, {"charges": "0/-1", "above_valence_band_eV": 0.94, "below_conduction_band_eV": 0.97}]}, "ground_state": {"method": "r²SCAN+rVV10", "program": "our DFT code", "energy_above_hull_meV_per_atom": 0, "magnetic_order": "none"}, "notes_on_the_results": {"notes": ["VASP then ran HSE06 on four of the defect's structures and on the perfect cell, with the atoms held. Those are the states that were stable in r²SCAN or might become so, and the hybrid hasn't tested any other charge. The valence-band top is the perfect cell's highest level, moved by r²SCAN's step from its k-point to the true top, and the gap of 1.9 eV is HSE06's by our DFT code.", "As the Fermi level rises through the gap, the defect's charge goes from +1 to 0, then −1. (+1/0) lies 0.48 eV above the valence-band top and 1.44 eV below the conduction-band bottom. (0/−1) lies 0.94 eV above the valence-band top and 0.97 eV below the conduction-band bottom.", "Counting from the valence-band top, the study from r²SCAN+rVV10's energies, in the same gap, has (+1/0) unsettled at 0.50 eV; (0/−1) at 0.86 eV. That study's energy at a charge of 0 isn't plain r²SCAN's, whose self-interaction tends to spread a carrier. The trapped hole's energy is taken from its orbital, as calculated in the same structure without that carrier.", "At a charge of −1, it has 3 Se at 2.38 to 2.55 Å, where Se had 2 Se at 2.38 Å, and lies 0.5 Å off the site. At a charge of 0, with one unpaired electron and 55% of the atoms' spin on one As, it has 2 Se at 2.36 Å, where Se had 2 Se at 2.38 Å. At a charge of +1, it has 3 Se at 2.30 to 2.53 Å, where Se had 2 Se at 2.38 Å, and lies 1.0 Å off the site.", "With self-interaction taken out, the study in r²SCAN traps a hole 0.86 eV from the valence-band top, at a charge of 0. Methods can differ by half an eV or more on such a carrier, even on one structure.", "The remaining notes are on the crystal's structure and ground state.", "Learned potentials relaxed some other structures of this formula and put them higher, and DFT didn't calculate them, so one may still be lower."]}, "run_times": {"this_property": ["Our DFT code, r²SCAN single point, 2 runs (8 atoms): 6 s (48 k-points) and 14 s (160 k-points) on 4 vCPUs (Intel Xeon 6975P-C).", "Our DFT code, r²SCAN single point with band energies, 5 runs (8 atoms): from 6 s (48 k-points, bands at 6 k-points) to 34 s (48 k-points, bands at 47 k-points) on 4 vCPUs, summing to 68 s.", "Our DFT code, HSE06 single point with band energies (8 atoms, 64 k-points, bands at 1 k-point): 53 s on 16 vCPUs (AMD EPYC).", "Our DFT code, r²SCAN DFPT Γ-point phonons, permittivity and Born charges with their ground state (8 atoms, 90 k-points, further k-points of its own for the field's response): 52 s on 16 vCPUs (AMD EPYC).", "pydefect, finite-size charge corrections, 42 runs: 2 to 4 s each on 4 vCPUs, summing to 93 s.", "Its runs, timed or not, include those on the perfect crystal, and the semilocal search for the defect's structures."]}}